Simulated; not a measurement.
{"formula": "Na14Cd2O9", "space_group": "P-3", "property": "phonon spectrum", "method": {"name": "harmonic phonons by finite displacements in r²SCAN", "program": "The DFT code for the forces and phonopy 4.13 for the interpolation, with our own scripts for the force constants and sums", "known_error": "In our tests of r²SCAN on insulators without moments, the highest optical frequency at Γ, without any longitudinal shift, was typically 1.3% from the measured one (91 crystals) and the entropy at 298 K 1.2% (62), with nine in ten within about 6 and 4%, but one soft polar mode was 30% too low."}, "notes": ["The force constants are from frozen waves at 4 distinct wavevectors, on a superlattice that is at least 13 Å across.", "The LO–TO splitting is from Born charges and ε∞ found by perturbation theory with r²SCAN.", "The optical frequencies at Γ are without the shift of the longitudinal modes.", "The sums over the modes are given whether or not the crystal survives to each temperature, and leave out anharmonicity and thermal expansion.", "An instability between the calculated wavevectors could be missed, as could a weak one to a uniform strain.", "The Debye temperature is that of a Debye spectrum with the same mean frequency, and can lie far from the usual one, which rests on the sound waves.", "The dispersion's lines are in the reciprocal axes of the conventional cell, and run from Γ up to the wave that doubles the primitive cell. A point with * is interpolated, which is least sure for the lowest branches, and can make a real mode imaginary. At ζ = 0 the longitudinal modes have their shift for that direction.", "The remaining notes are on the crystal's structure and ground state.", "The gap of an oxide of Zn, Cd, In or tetravalent Sn in r²SCAN is often half the real one."], "structure": {"cell": {"a": 6.728, "c": 9.374}, "sites": [["Na", "2c", 0, 0, 0.2539], ["Na", "6g", 0.0411, 0.3583, 0.0922], ["Na", "6g", 0.0609, 0.6867, 0.4094], ["Cd", "2d", "1/3", "2/3", 0.7403], ["O", "1a", 0, 0, 0], ["O", "2d", "1/3", "2/3", 0.9753], ["O", "6g", 0.0388, 0.6947, 0.6598]], "relaxed_in": "r²SCAN", "starting_structure": "a calculated one from the Materials Project"}, "values": {"has_imaginary_modes": false, "highest_frequency_cm-1": 502, "optical_frequencies_at_gamma_cm-1": [82, 82, 102, 106, 106, 110, 117, 117, 126, 126, 136, 136, 141, 155, 155, 156, 162, 167, 167, 169, 169, 179, 197, 197, 198, 202, 205, 205, 207, 207, 219, 224, 233, 241, 241, 245, 246, 253, 253, 257, 257, 270, 273, 273, 275, 275, 281, 286, 294, 294, 297, 298, 298, 299, 310, 310, 320, 320, 323, 323, 324, 324, 340, 371, 418, 421, 421, 428, 428, 437, 488, 492], "highest_longitudinal_frequency_at_gamma_cm-1": 493, "frequencies_at_zone_boundary_cm-1": {"A": [49, 49, 57, 57, 83, 84, 111, 111, 117, 117, 117, 122, 122, 125, 142, 142, 149, 149, 153, 157, 162, 162, 171, 176, 176, 185, 193, 193, 213, 216, 220, 220, 225, 225, 235, 235, 237, 243, 243, 244, 244, 256, 256, 259, 259, 259, 270, 277, 283, 283, 284, 287, 287, 293, 296, 296, 312, 312, 315, 315, 323, 323, 330, 332, 332, 367, 389, 421, 421, 427, 428, 428, 484, 488, 494], "L": [71, 74, 83, 84, 94, 97, 108, 115, 117, 118, 121, 124, 129, 131, 132, 138, 146, 146, 149, 157, 157, 163, 172, 180, 185, 186, 193, 197, 199, 208, 213, 216, 216, 222, 227, 227, 231, 237, 240, 245, 250, 250, 255, 256, 261, 265, 265, 272, 273, 277, 279, 286, 287, 292, 297, 300, 300, 303, 306, 308, 332, 332, 344, 350, 355, 362, 384, 412, 414, 427, 429, 447, 470, 499, 502], "M": [72, 77, 81, 86, 95, 100, 100, 112, 114, 118, 120, 126, 132, 134, 137, 140, 145, 153, 153, 156, 161, 162, 172, 174, 175, 178, 182, 208, 209, 213, 216, 216, 221, 221, 224, 230, 232, 234, 236, 239, 240, 246, 252, 256, 257, 262, 267, 267, 273, 281, 283, 288, 292, 293, 300, 303, 304, 305, 309, 318, 318, 336, 345, 351, 358, 362, 375, 411, 414, 428, 428, 447, 470, 499, 501]}, "dispersion_cm-1": {"(ζ, 0, 0)": {"ζ = 0": [0, 0, 0, 82, 82, 102, 106, 107, 110, 117, 123, 126, 126, 136, 136, 141, 155, 156, 156, 162, 167, 168, 169, 169, 179, 197, 197, 198, 202, 205, 205, 207, 207, 219, 224, 233, 241, 245, 245, 246, 253, 257, 257, 258, 270, 273, 275, 275, 277, 281, 286, 294, 297, 298, 298, 299, 306, 310, 320, 320, 320, 323, 324, 324, 340, 364, 371, 418, 421, 421, 428, 437, 488, 492, 492], "ζ = 1/4*": [42, 47, 74, 84, 88, 91, 109, 113, 117, 119, 123, 125, 129, 133, 136, 137, 145, 151, 152, 156, 158, 168, 174, 178, 182, 184, 194, 197, 203, 209, 213, 214, 218, 223, 225, 226, 233, 238, 240, 245, 249, 253, 259, 261, 262, 264, 271, 272, 274, 283, 285, 286, 291, 294, 300, 302, 304, 307, 310, 315, 320, 329, 339, 346, 352, 357, 374, 416, 416, 423, 433, 437, 480, 496, 498], "ζ = 1/2": [72, 77, 81, 86, 95, 100, 100, 112, 114, 118, 120, 126, 132, 134, 137, 140, 145, 153, 153, 156, 161, 162, 172, 174, 175, 178, 182, 208, 209, 213, 216, 216, 221, 221, 224, 230, 232, 234, 236, 239, 240, 246, 252, 256, 257, 262, 267, 267, 273, 281, 283, 288, 292, 293, 300, 303, 304, 305, 309, 318, 318, 336, 345, 351, 358, 362, 375, 411, 414, 428, 428, 447, 470, 499, 501]}, "(ζ, ζ, 0)": {"ζ = 0": [0, 0, 0, 82, 82, 102, 106, 107, 110, 117, 123, 126, 126, 136, 136, 141, 155, 156, 156, 162, 167, 168, 169, 169, 179, 197, 197, 198, 202, 205, 205, 207, 207, 219, 224, 233, 241, 245, 245, 246, 253, 257, 257, 258, 270, 273, 275, 275, 277, 281, 286, 294, 297, 298, 298, 299, 306, 310, 320, 320, 320, 323, 324, 324, 340, 364, 371, 418, 421, 421, 428, 437, 488, 492, 492], "ζ = 1/3*": [78, 83, 83, 88, 88, 92, 109, 114, 114, 118, 123, 123, 129, 135, 138, 138, 139, 146, 146, 159, 162, 162, 174, 174, 183, 188, 188, 200, 200, 202, 212, 219, 219, 219, 229, 230, 230, 232, 232, 240, 249, 249, 253, 255, 255, 264, 264, 266, 277, 277, 282, 288, 288, 289, 302, 305, 305, 309, 309, 312, 315, 343, 343, 357, 357, 361, 376, 412, 412, 429, 439, 439, 468, 501, 501], "ζ = 1/2": [72, 77, 81, 86, 95, 100, 100, 112, 114, 118, 120, 126, 132, 134, 137, 140, 145, 153, 153, 156, 161, 162, 172, 174, 175, 178, 182, 208, 209, 213, 216, 216, 221, 221, 224, 230, 232, 234, 236, 239, 240, 246, 252, 256, 257, 262, 267, 267, 273, 281, 283, 288, 292, 293, 300, 303, 304, 305, 309, 318, 318, 336, 345, 351, 358, 362, 375, 411, 414, 428, 428, 447, 470, 499, 501]}, "(0, 0, ζ)": {"ζ = 0": [0, 0, 0, 82, 82, 102, 106, 106, 110, 117, 117, 126, 126, 136, 136, 141, 155, 155, 156, 162, 167, 167, 169, 169, 179, 197, 197, 199, 202, 205, 205, 207, 207, 219, 224, 233, 241, 241, 246, 248, 253, 253, 257, 257, 270, 273, 273, 275, 275, 281, 287, 294, 294, 297, 298, 298, 310, 310, 320, 320, 323, 323, 324, 324, 327, 371, 398, 418, 421, 421, 428, 428, 486, 488, 493], "ζ = 1/4*": [28, 28, 46, 73, 73, 99, 110, 110, 112, 115, 115, 127, 127, 136, 136, 138, 154, 154, 154, 158, 163, 163, 173, 173, 175, 189, 194, 194, 208, 211, 211, 216, 216, 218, 233, 238, 240, 240, 244, 249, 249, 253, 258, 258, 263, 263, 270, 280, 281, 281, 286, 291, 291, 294, 297, 297, 311, 311, 316, 316, 323, 323, 329, 329, 329, 369, 392, 421, 421, 424, 428, 428, 485, 488, 493], "ζ = 1/2": [49, 49, 57, 57, 83, 84, 111, 111, 117, 117, 117, 122, 122, 125, 142, 142, 149, 149, 153, 157, 162, 162, 171, 176, 176, 185, 193, 193, 213, 216, 220, 220, 225, 225, 235, 235, 237, 243, 243, 244, 244, 256, 256, 259, 259, 259, 270, 277, 283, 283, 284, 287, 287, 293, 296, 296, 312, 312, 315, 315, 323, 323, 330, 332, 332, 367, 389, 421, 421, 427, 428, 428, 484, 488, 494]}}, "density_of_states": {"bin_width_cm-1": 40, "percent_of_modes": [0, 3, 10, 13, 10, 15, 15, 14, 7, 2, 6, 2, 3]}, "mean_frequency_cm-1": 241, "mean_frequency_by_element_cm-1": {"Na": 206, "Cd": 129, "O": 320}, "debye_temperature_of_the_mean_frequency_K": 462, "widest_gap_cm-1": 20, "branch_groups": [{"branches": 67, "range_cm-1": [0, 398], "kinetic_energy_percent": {"Na": 62, "O": 29}}, {"branches": 5, "range_cm-1": [410, 447], "kinetic_energy_percent": {"O": 90}}, {"branches": 3, "range_cm-1": [467, 502], "kinetic_energy_percent": {"O": 92}}], "zero_point_energy_meV_per_atom": 44.8, "vibrational_free_energy_meV_per_atom": {"50 K": 45, "100 K": 43, "200 K": 30, "298 K": 8, "600 K": -100, "1000 K": -301}, "vibrational_entropy_J_per_K_mol_atoms": {"50 K": 1.5, "100 K": 6.5, "200 K": 17.3, "298 K": 25.5, "600 K": 41.8, "1000 K": 54.3}, "isochoric_heat_capacity_J_per_K_mol_atoms": {"50 K": 3.8, "100 K": 11.2, "200 K": 19.2, "298 K": 22.0, "600 K": 24.1, "1000 K": 24.6}, "isochoric_specific_heat_at_298_K_J_per_g_K": 0.796, "mean_on_site_force_constant_N_per_m": {"Na": 65, "Cd": 161, "O": 106}, "rms_displacement_along_one_axis_at_298_K_Å": {"Na": 0.114, "Cd": 0.091, "O": 0.099}, "rms_displacement_along_one_axis_at_0_K_Å": {"Na": 0.064, "Cd": 0.039, "O": 0.063}, "rms_displacement_by_axis_at_298_K_Å": {"Na": {"c": 0.114, "perpendicular to c": 0.115}, "Cd": {"c": 0.095, "perpendicular to c": 0.089}, "O": {"c": 0.097, "perpendicular to c": 0.099}}}, "ground_state": {"method": "r²SCAN", "program": "dft", "energy_above_hull_meV_per_atom": 2, "magnetic_order": "none"}, "notes_on_the_results": {"notes": ["The zone's boundary is listed only where a wave doubles the cell. The softest mode there has 46% of its kinetic energy on Cd, 37% on Na and 16% on O, and moves the atoms mostly perpendicular to c."]}, "run_times": {"this_property": ["r²SCAN single point, 119 runs: from 9 s (25 atoms, 96 k-points) to 98 s (50 atoms, 48 k-points) on 16 vCPUs (AMD EPYC), summing to 79 min.", "r²SCAN DFPT permittivity and Born charges with their ground state (25 atoms, 48 k-points, further k-points of its own for the field's response): 54 s on 16 vCPUs (AMD EPYC).", "phonopy, phonon spectrum and thermal properties from given force constants (25 atoms): 14 s on 4 vCPUs (AMD EPYC).", "phonopy, phonon density of states from given force constants (25 atoms): 7 s on 4 vCPUs (AMD EPYC).", "phonopy, phonon dispersion from given force constants (25 atoms): 2 s on 4 vCPUs (AMD EPYC).", "Together these used 21 vCPU-hours."]}}